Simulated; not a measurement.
{"formula": "Sr5Bi2Te2S6", "space_group": "P-3m1", "property": "lattice thermal conductivity", "of": {"temperature_K": 300}, "method": {"name": "the phonons' Boltzmann equation with three-phonon, four-phonon and isotope scattering, and wave-like tunnelling between branches, on forces from r²SCAN+rVV10", "program": "The DFT code, phono3py 4.13 and FourPhonon 1.3, with our own scripts for the force constants", "known_error": "In our test of r²SCAN+rVV10 near 300 K on 14 crystals of layers or chains, and none of molecules, it was typically a factor of 1.4 from the measured value, and mostly too high."}, "notes": ["The crystal is taken as perfectly ordered, and any mixing of its elements on one kind of site, as in a solid solution, would usually lower the conductivity, and greatly if their masses differ widely.", "The conductivity is a mean over directions, for the perfect lattice as it is at 0 K, whether or not that survives to this temperature.", "The force constants were fitted to the forces in 84 randomly displaced supercells, with Born charges found by perturbation theory with r²SCAN.", "Across weak bonds the value is the least sure: in three layered crystals, other random supercells moved it by 11 to 24%, and the ratio of the best direction to the worst by up to 37%.", "The strongest bonds set the cubic forces' share, which says little of a loosely held atom.", "The carriers' medians are weighted by the heat that each mode carries, and that of the free path needn't be the product of the other two. These medians follow whichever modes still carry the heat, so more scattering can raise them.", "The carriers' speed along a direction is only its part that way, and the figures that name no direction are of the mean.", "Branches are counted from the lowest at each wavevector.", "The phonons' mesh has 507 wavevectors, and a listed mode's share of the heat is that of all its equivalent wavevectors together. The modes nearest Γ also stand for the longer waves that the mesh misses, so their shares, and those of the lowest frequencies, depend on the mesh.", "Tunnelling between branches is in the conductivity, and is left out of the shares of the heat and of the medians.", "An element's sites are numbered in the order in which the structure lists them.", "Wavevectors q are in the reciprocal axes of the conventional cell.", "The vibrations are calculated without spin–orbit coupling, which can shift them with such heavy atoms.", "The remaining notes are on the crystal's structure and ground state.", "The ground state's two gaps alone don't show whether spin–orbit coupling has inverted the bands.", "Without spin–orbit coupling, the gap in r²SCAN+rVV10 of a compound of Pb, Bi or Po can be far wider than the real one, as it is in PbTe and Bi₂Te₃.", "With spin–orbit coupling a gap in r²SCAN+rVV10 is usually too narrow, unless the bands are inverted, so it needn't be nearer the real one than the gap without."], "structure": {"cell": {"a": 4.259, "c": 27.577}, "sites": [["Sr", "1a", 0, 0, 0], ["Sr", "2d", "1/3", "2/3", 0.1258], ["Sr", "2d", "1/3", "2/3", 0.7483], ["Bi", "2c", 0, 0, 0.3782], ["Te", "2d", "1/3", "2/3", 0.5577], ["S", "2c", 0, 0, 0.1887], ["S", "2d", "1/3", "2/3", 0.3132], ["S", "2d", "1/3", "2/3", 0.9371]], "relaxed_in": "r²SCAN+rVV10", "starting_structure": "a calculated one, made by putting other elements into a structure from the Materials Project or the Crystallography Open Database and relaxing it with the learned potential PET-OMat"}, "values": {"conductivity_W_per_m_K": 2.6, "conductivity_by_axis_W_per_m_K": {"a": 3.4, "b": 3.4, "c": 0.81}, "isotopically_pure_conductivity_W_per_m_K": 2.6, "conductivity_in_100_nm_grains_W_per_m_K": 1.8, "conductivity_by_axis_within_one_100_nm_grain_W_per_m_K": {"a": 2.6, "b": 2.6, "c": 0.39}, "frequency_below_which_heat_is_carried_in_100_nm_grains_cm-1": {"50%": 58, "90%": 147}, "percent_of_heat_by_the_lowest_three_branches_in_100_nm_grains": 22, "lattice_thermal_diffusivity_mm2_per_s": 1.9, "isochoric_heat_capacity_MJ_per_m3_K": 1.37, "heat_carriers": {"median_free_path_nm": 21, "median_speed_km_per_s": 1.7, "median_lifetime_ps": 13, "percent_of_heat_capacity_that_carries_half_the_heat": 2.4}, "heat_carriers_along_the_best_direction": {"median_speed_km_per_s": 1.3, "median_lifetime_ps": 12, "percent_of_heat_capacity_that_carries_half_the_heat": 1.9}, "heat_carriers_along_the_worst_direction": {"median_speed_km_per_s": 1.8, "median_lifetime_ps": 120, "percent_of_heat_capacity_that_carries_half_the_heat": 0.04}, "frequency_below_which_heat_is_carried_cm-1": {"50%": 43, "90%": 122}, "percent_of_heat_by_frequency_cm-1": {"0 to 20": 19, "20 to 40": 28, "40 to 60": 16, "60 to 80": 13, "80 to 100": 8, "100 to 120": 6, "120 to 140": 2, "140 to 160": 4, "over 160": 4}, "percent_of_heat_by_branch": {"1": 10, "2": 13, "3": 8, "4": 7, "5": 13, "6": 9, "7 to 45": 40}, "modes_that_carry_the_most_heat": [{"branch": 2, "at": "q = (1/13, 0, 1/3)", "equivalent_wavevectors": 6, "frequency_cm-1": 16, "speed_km_per_s": 2.0, "lifetime_ps": 150, "percent_of_heat": 5.0}, {"branch": 5, "at": "q = (1/13, 0, 0)", "equivalent_wavevectors": 6, "frequency_cm-1": 27, "speed_km_per_s": 2.9, "lifetime_ps": 43, "percent_of_heat": 3.8}, {"branch": 2, "at": "q = (1/13, 0, 0)", "equivalent_wavevectors": 6, "frequency_cm-1": 17, "speed_km_per_s": 2.5, "lifetime_ps": 42, "percent_of_heat": 2.7}, {"branch": 1, "at": "q = (1/13, 0, 1/3)", "equivalent_wavevectors": 6, "frequency_cm-1": 16, "speed_km_per_s": 1.9, "lifetime_ps": 96, "percent_of_heat": 2.7}, {"branch": 5, "at": "q = (0, 1/13, 1/3)", "equivalent_wavevectors": 6, "frequency_cm-1": 28, "speed_km_per_s": 2.4, "lifetime_ps": 58, "percent_of_heat": 2.6}, {"branch": 3, "at": "q = (0, 0, 1/3)", "equivalent_wavevectors": 2, "frequency_cm-1": 13, "speed_km_per_s": 2.9, "lifetime_ps": 140, "percent_of_heat": 2.1}, {"branch": 1, "at": "q = (1/13, 0, 0)", "equivalent_wavevectors": 6, "frequency_cm-1": 16, "speed_km_per_s": 2.1, "lifetime_ps": 40, "percent_of_heat": 1.8}, {"branch": 2, "at": "q = (0, 1/13, 1/3)", "equivalent_wavevectors": 6, "frequency_cm-1": 19, "speed_km_per_s": 2.4, "lifetime_ps": 32, "percent_of_heat": 1.5}], "heat_capacity_weighted_anharmonic_linewidth_percent_of_frequency": 1.5, "cubic_forces_at_classical_thermal_displacements_percent_of_harmonic": 20, "four_phonon_percent_of_heat_carrying_phonons_scattering": 8, "tunnelling_percent_of_conductivity": 6}, "ground_state": {"method": "r²SCAN+rVV10", "program": "dft", "energy_above_hull_meV_per_atom": 9, "magnetic_order": "none"}, "notes_on_the_results": {"notes": ["The conductivity would be 9% higher without four-phonon scattering, and 2% lower in the relaxation-time approximation.", "Our own correction for the longest sound waves, which phono3py's mesh samples poorly, gives 9% of the conductivity.", "The grains' walls are taken to scatter every phonon. The conductivity in grains includes 0.16 W/(m K) of tunnelling, which was calculated again with the walls' scattering added to the modes' widths. The values by axis within one grain include tunnelling.", "Tunnelling isn't calculated again for the mean values without four-phonon scattering and with one isotope of each element, but is held at 0.16 W/(m K).", "By the fitted force constants, the lowest optical mode at Γ is 19 cm⁻¹, moving the atoms mostly perpendicular to c, with 59% of its kinetic energy on Bi and 27% on Te; and the lowest mode of the waves that double the cell, at A, is 11 cm⁻¹, moving the atoms mostly perpendicular to c, with 36% of its kinetic energy on Sr (15% on Sr2 and 13% on Sr3), 32% on Bi, 17% on Te and 15% on S. Under 40 cm⁻¹ the fit can be off by tens of cm⁻¹, and can hide a weak instability. A mode can be low because its atoms are heavy, so these shares needn't show which atom is held most loosely.", "A separate calculation of its harmonic spectrum, by frozen waves, found no imaginary mode at its own wavevectors."]}, "run_times": {"this_property": ["Drawing of randomly displaced supercells: 1 s on 4 vCPUs (Intel Xeon).", "r²SCAN+rVV10 single point, 88 runs: from 12 s (60 atoms, 4 k-points) to 46 s (75 atoms, 12 k-points) on 16 vCPUs (AMD EPYC), summing to 30 min.", "r²SCAN DFPT permittivity and Born charges with their ground state (15 atoms, 144 k-points, further k-points of its own for the field's response): 58 s on 16 vCPUs (AMD EPYC).", "phono3py and FourPhonon, phonon Boltzmann transport with three-phonon scattering and randomly sampled four-phonon processes, after a fit of force constants to given forces (15 atoms, 507 three-phonon q-points): 5.7 min on 16 vCPUs (AMD EPYC).", "Together these used 9.8 vCPU-hours."]}}